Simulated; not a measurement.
{"formula": "SrTiPd2", "space_group": "P4/mmm", "property": "relaxed structure and formation energy", "method": {"name": "r²SCAN", "program": "dft", "known_error": "On alloys and other crystals with few anions or none in our tests, it missed measured formation enthalpies by 0.05 eV per atom and volumes by 1.5% on average. Its competing phases and elements may have used any of our builds. Put on one zero, their energies agreed within 0.13 meV per atom in nine of ten, but about one magnetic run in fifty ended in another state."}, "notes": ["A learned potential took the relaxation's first steps, and DFT finished it. No distortion of lower symmetry was looked for, except any that an order of spins or orbitals brings, so the crystal may be unstable against one.", "The hull is built from a list of measured and predicted phases of these elements, in the same method. Most of those were relaxed by a learned potential and then loosely by DFT, which in a few left the potential's cell as it was.", "In our tests the cohesive energies of 22 transition metals missed by 0.4 eV per atom on average, and a compound carries its elements' errors in proportion.", "The states at the Fermi level are averaged over about 0.1 eV.", "Our list of phases has no other structure of this formula, so none was compared."], "structure": {"cell": {"a": 3.287, "c": 7.412}, "sites": [["Sr", "1a", 0, 0, 0], ["Ti", "1b", 0, 0, 0.5], ["Pd", "2h", 0.5, 0.5, 0.3139]], "relaxed_in": "r²SCAN", "before_relaxation": {"source": "a calculated one from the Alexandria database", "space_group": "P4/mmm", "cell": {"a": 3.306, "c": 7.459}, "sites": [["Sr", "1a", 0, 0, 0], ["Ti", "1b", 0, 0, 0.5], ["Pd", "2h", 0.5, 0.5, 0.3128]]}}, "values": {"formation_energy_eV_per_atom": -0.48, "energy_above_hull_meV_per_atom": 100, "cohesive_energy_eV_per_atom": 4.15, "band_gap_eV": 0.0, "states_at_fermi_level_per_eV_per_atom": 0.72, "unenhanced_sommerfeld_coefficient_mJ_per_K2_per_mol_of_atoms": 1.69, "density_g_per_cm3": 7.22, "volume_Å3_per_atom": 20.02, "magnetic_order": "none", "dimensions_of_bonding": 3, "is_polar": false, "nearest_neighbours_Å": {"Ti–Pd": 2.7, "Sr–Sr": 3.29}, "neighbours": {"Sr": "4 Sr at 3.29 Å and 8 Pd at 3.29 Å", "Ti": "8 Pd at 2.70 Å and 4 Ti at 3.29 Å", "Pd": "4 Ti at 2.70 Å, 5 Pd (1 at 2.76 and 4 at 3.29 Å) and 4 Sr at 3.29 Å"}, "shortest_distances_of_other_pairs_Å": {"Sr–Ti": 3.71}, "lowest_mixture_of_other_formulas": [{"formula": "SrPd", "space_group": "Cmcm", "share_of_atoms": 0.5, "formation_energy_eV_per_atom": -0.606, "structure_is_from": "the Materials Project"}, {"formula": "Ti2Pd3", "space_group": "Cmcm", "share_of_atoms": 0.312, "formation_energy_eV_per_atom": -0.616, "structure_is_from": "the Materials Project"}, {"formula": "Ti2Pd", "space_group": "I4/mmm", "share_of_atoms": 0.188, "formation_energy_eV_per_atom": -0.453, "structure_is_from": "the Materials Project"}], "energy_above_that_mixture_meV_per_atom": 100}, "notes_on_the_results": {"notes": ["The formation energy is relative to fcc Sr (ferromagnetic in r²SCAN, unlike the real metal; the moments lower that metal by about 8 meV per Sr atom), ω-Ti (lower in r²SCAN than its usual form) and fcc Pd (ferromagnetic in r²SCAN, unlike the real metal; the moments lower that metal by about 10 meV per Pd atom).", "No lower state came from starting with parallel or opposed spins. The first, coarse run had moments, which died in the relaxation."]}, "run_times": {"relaxation_and_ground_state": ["The learned potential PET-MAD, first guess at the structure, which DFT may not use (4 atoms): 16 s on 4 vCPUs (AMD EPYC).", "r²SCAN single point, 11 runs: from 6 s (4 atoms, 512 k-points, light settings) to 23 s (8 atoms, 256 k-points, spin-polarised, light settings) on 4 vCPUs, summing to 2.2 min.", "r²SCAN relaxation, 2 runs (4 atoms, 486 k-points, spin-polarised, 5 steps): 22 s each on 4 vCPUs (Intel Xeon).", "r²SCAN relaxation (4 atoms, 2,700 k-points, 5 steps): 17 s on 16 vCPUs (Intel Xeon).", "r²SCAN single point with band energies (4 atoms, 576 k-points, bands at 234 k-points): 16 s on 4 vCPUs (Intel Xeon).", "Together these used 18 vCPU-minutes."]}}